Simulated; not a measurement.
{"formula": "Ac2Pa2O7", "space_group": "Fd-3m", "property": "relaxed structure and formation energy", "method": {"name": "r²SCAN", "program": "dft", "known_error": "On compounds of Pa to Cm in our tests, with or without rVV10, it missed over 50 measured formation enthalpies by 0.07 to 0.08 eV per atom and 147 volumes by 2.2% on average."}, "notes": ["A learned potential took the relaxation's first steps, and DFT finished it. No distortion of lower symmetry was looked for, except any that an order of spins or orbitals brings, so the crystal may be unstable against one.", "The values with spin–orbit coupling rest on a further run, with no atom moved. All the others leave it out. With Pa to Cm we haven't tested the coupling's effect on the formation energy against measurement, and it can differ much between functionals and between programs.", "The hull is built from a list of measured and predicted phases of these elements, in the same method. Most of those were relaxed by a learned potential and then loosely by DFT, which in a few left the potential's cell as it was.", "In our tests the cohesive energies of Th to Cm missed by up to 1 eV per atom.", "A label such as O1 counts that element's sites, in the structure's order.", "The formation energy is relative to fcc Ac, tetragonal Pa and O₂ molecules.", "Our list of phases has no other structure of this formula, so none was compared.", "Few compounds of Pa have been made, so a missing competing phase is likelier than usual.", "Actinium and protactinium have no stable isotopes, so this crystal is radioactive.", "Its two gaps alone don't show whether spin–orbit coupling has inverted the bands.", "Where empty 5f levels set the gap, that in r²SCAN can be far narrower than a hybrid functional's, and we haven't tested it against measurement.", "With spin–orbit coupling a gap in r²SCAN is usually too narrow, unless the bands are inverted, so it needn't be nearer the real one than the gap without."], "caution": "Some of these results are doubtful; see the notes after them.", "structure": {"origin_choice": 2, "cell": {"a": 11.33}, "sites": [["Ac", "16c", 0, 0, 0], ["Pa", "16d", 0.5, 0.5, 0.5], ["O", "8a", 0.125, 0.125, 0.125], ["O", "48f", 0.4054, 0.125, 0.125]], "relaxed_in": "r²SCAN", "before_relaxation": {"source": "a calculated one from the Alexandria database", "space_group": "Fd-3m", "origin_choice": 2, "cell": {"a": 11.372}, "sites": [["Ac", "16c", 0, 0, 0], ["Pa", "16d", 0.5, 0.5, 0.5], ["O", "8a", 0.125, 0.125, 0.125], ["O", "48f", 0.4057, 0.125, 0.125]]}}, "values": {"formation_energy_eV_per_atom": -3.793, "energy_above_hull_meV_per_atom": 0, "cohesive_energy_eV_per_atom": 7.4, "band_gap_eV": 0.42, "gap_is_direct": true, "least_direct_gap_eV": 0.42, "density_g_per_cm3": 9.39, "volume_Å3_per_atom": 16.53, "magnetic_order": "none", "formation_energy_with_spin_orbit_eV_per_atom": -3.805, "band_gap_with_spin_orbit_eV": 0.24, "least_direct_gap_with_spin_orbit_eV": 0.24, "dimensions_of_bonding": 3, "is_polar": false, "nearest_neighbours_Å": {"Pa–O": 2.27, "Ac–O": 2.45}, "neighbours": {"Ac": "8 O (2 at 2.45 and 6 at 2.67 Å) [AcO₈ cube]", "Pa": "6 O at 2.27 Å [PaO₆ octahedron, angles 78 to 102°]", "O1": "4 Ac at 2.45 Å", "O2": "2 Pa at 2.27 Å (124° apart) and 2 Ac at 2.67 Å"}, "lowest_mixture_of_other_formulas": [{"formula": "AcPaO4", "space_group": "R-3m", "share_of_atoms": 0.764, "formation_energy_eV_per_atom": -3.942, "structure_is_from": "Alexandria"}, {"formula": "Ac3PaO7", "space_group": "Cmcm", "share_of_atoms": 0.2, "formation_energy_eV_per_atom": -3.817, "structure_is_from": "Alexandria"}, {"formula": "Pa", "share_of_atoms": 0.036}], "energy_above_that_mixture_meV_per_atom": -19}, "notes_on_the_results": {"notes": ["With a gap as narrow as this crystal's, r²SCAN can put the wrong valley lowest, as it does in Ge.", "Through its 8 O, Ac shares edges with 6 Ac and 6 Pa. Through its 6 O, Pa shares edges with 6 Ac, and corners with 6 Pa (Pa–O–Pa 124°).", "The relaxed crystal is itself among the listed phases, one from Alexandria.", "No moments survive from a start with parallel spins.", "The band gap is direct, at Γ. The conduction bands are as low at L, to within 0.01 eV."]}, "run_times": {"relaxation_and_ground_state": ["The learned potential PET-MAD, first guess at the structure, which DFT may not use (22 atoms): 19 s on 4 vCPUs (AMD EPYC).", "r²SCAN single point, 4 runs (22 atoms): from 22 s (3×3×3 k-mesh) to 62 s (3×3×3 k-mesh, spin-polarised) on 4 vCPUs (Intel Xeon), summing to 3.0 min.", "r²SCAN relaxation (22 atoms, 4×4×4 k-mesh, 6 steps): 77 s on 16 vCPUs (AMD EPYC).", "r²SCAN single point with band energies (22 atoms, 4×4×4 k-mesh, bands at 32 k-points): 18 s on 16 vCPUs (Intel Xeon).", "r²SCAN single point with band energies (22 atoms, 4×4×4 k-mesh, bands at 12 k-points): 50 s on 4 vCPUs (Intel Xeon).", "r²SCAN+SOC single point with band energies, 2 runs (22 atoms, 3×3×3 k-mesh): 2.8 min (bands at 8 k-points) and 3.8 min (with a search for the band edges over many further k-points) on 16 vCPUs (Intel Xeon).", "Together these used 2.5 vCPU-hours."]}}